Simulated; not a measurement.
{"formula": "Fr2LiLaBr6", "space_group": "Fm-3m", "property": "spin–orbit splittings at the band edges", "method": {"name": "r²SCAN with spin–orbit coupling", "program": "dft", "known_error": "In our tests on 11 semiconductors with no atom heavier than tellurium, r²SCAN's split-off energies were typically 5% under the measured ones (in Carrier and Wei, arXiv:cond-mat/0403409), while its gaps are usually too narrow, and its spin splittings have had only one test against measurement (Sakano et al., arXiv:1205.3005)."}, "notes": ["The bands, and so the gap, were made self-consistent with spin–orbit coupling, with no atom moved.", "The crystal has an inversion, which with time reversal keeps every level twofold, so no band's spins are split.", "The remaining notes are on the crystal's structure and ground state.", "Nearly all the compounds of Fr from which the hull is built are copies of like elements' compounds, so a missing competing phase is likelier than usual.", "The gap of a halide in r²SCAN+rVV10 is typically 25 to 35% too narrow, by our tests.", "With spin–orbit coupling a gap in r²SCAN+rVV10 is usually too narrow, so it needn't be nearer the real one than the gap without."], "values": {"r²SCAN_gap_without_the_coupling_eV": 4.42, "r²SCAN_gap_with_the_coupling_eV": 4.27, "valence_top_at": "Γ", "conduction_bottom_at": "Γ", "valence_spin_splitting_meV": 0, "valence_spin_splitting_coefficient_α_eV_Å": 0, "conduction_spin_splitting_meV": 0, "conduction_spin_splitting_coefficient_α_eV_Å": 0}, "structure": {"cell": {"a": 11.242}, "sites": [["Fr", "8c", 0.25, 0.25, 0.25], ["Li", "4a", 0, 0, 0], ["La", "4b", 0.5, 0.5, 0.5], ["Br", "24e", 0.2412, 0, 0]], "relaxed_in": "r²SCAN+rVV10", "starting_structure": "a guess, made by putting other elements into another crystal's structure, with its cell estimated from like compounds, by learned potentials and a fit to DFT's volumes"}, "ground_state": {"method": "r²SCAN+rVV10", "program": "dft", "energy_above_hull_meV_per_atom": 0, "magnetic_order": "none"}, "notes_on_the_results": {"notes": ["Without the coupling, the valence edge at Γ is a threefold level. With it, the second pair of levels there lies under 1 meV lower than the first, and the third 150 meV lower. The closest fit to one threefold level has a split-off energy of 150 meV. That doesn't count as a value, since without the coupling another level lies only 257 meV beyond it, and may be among those pairs.", "Without the coupling, the conduction edge isn't a threefold level that lies clear of the other bands, so it gets no split-off energy."]}, "run_times": {"this_property": ["r²SCAN single point, 2 runs (10 atoms): 9 s (3×3×3 k-mesh) and 9 s (5×5×5 k-mesh) on 4 vCPUs (Intel Xeon).", "r²SCAN single point with band energies, 2 runs (10 atoms, 3×3×3 k-mesh): 7 s (bands at 2 k-points) and 14 s (bands at 20 k-points) on 4 vCPUs (Intel Xeon).", "r²SCAN+SOC single point with band energies (10 atoms, 3×3×3 k-mesh, with a search for the band edges over many further k-points): 48 s on 16 vCPUs (Intel Xeon).", "Together these used 15 vCPU-minutes."]}}